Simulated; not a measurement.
{"material": "PtSn2", "space_group": "Fm-3m (225)", "method": "Plane-wave PAW DFT in our DFT code, on a perfect, fully ordered crystal, which may really be disordered, or stable only at another pressure or temperature. The main method, r²SCAN, relaxed it at 0 K within its space group, and searched its primitive cell for a lower electronic or magnetic state. Its Fermi surface is in r²SCAN, PBEsol, LAK (the meta-GGA of Lebeda, Aschebrock and Kümmel), HSE06 and r²SCAN with spin–orbit coupling, all from that structure and any moments, with no further search. Spin–orbit coupling is left out unless it's named. The interpolated bands were cut into sheets at a row of energies, for a thermal mean at 295 K, and Chambers's formula was summed over the electrons' semiclassical orbits on them, without magnetic breakdown. Except in any section on phonons, the scattering isn't calculated. Every state is assumed to have either the same mean free path λ or the same relaxation time, whose size then cancels from the weak-field Hall coefficient.", "definitions": "The Hall tensor R is that of E = (R B) × J, and is negative for electrons. Its mean is a third of its trace. The Hall density is 1/|eR|, from that mean, and counts the carriers only for a single round pocket. ρλ is the resistivity times an equal path, and its mean is that of the mean conductivity. The Hall mobility is the size of the mean R over the mean resistivity, so in an anisotropic metal it mixes directions. It's left out where the anisotropy is extreme, or puts it above the mobility for every choice of axes. The ballistic conductance is per area of the named plane. x lies along a, y in the plane of a and b, and z at right angles to both.", "tests": "Our tests, as shares of a Hall tensor's largest component (or of 0.5e-10 m³/C, if that is more), for assumed scattering: in the main method, finer meshes and sheets moved about 4,000 metals' tensors at 0 K by a median 0.3%, about one in 100 by over 10%, and the worst by 56%. Our own sum over the triangles stands in for the orbits where the usual sheets failed, where ρλ differs over tenfold between directions, or where the tensors at 0 and 295 K lie very far apart. In PBEsol, VASP with BoltzTraP2 repeated 131 cells of up to 8 atoms within a median 2.5% for equal paths and 5% for equal times, though a tenth were over about 20% off, and the worst 73%. The finer settings moved the mean transverse magnetoresistance at 100 T nm by a median 0.3% of itself and up to 20%, where it's over 0.001%. HSE06's k-mesh is twice as coarse as the others', and neither it nor the phonons' meshes were tested.", "lab_check": "Our Hall coefficients missed their lab check, which was fixed beforehand for equal paths. In 15 nonmagnetic compounds at room temperature, two of them silicides and none an aluminide, the main method's differed from the measured ones by a median 59%, with one sign wrong, and 5 of 14 elements' signs were wrong too. For equal times the compounds' differed by 57%, with no sign wrong. With the phonons' own scattering they differed by 39%, with no sign wrong, in the 14 that gave a value. Most of the measurements are of films or were read off figures, and three doubtful ones were left out. Other studies of three of our worst misses, which we looked for only afterwards, differ from those used by up to tenfold and lie nearer to ours, so these figures may overstate our errors up to twofold.", "series": ["The Pt–Sn system: Hall coefficients", "Crystals in Fm-3m with 1 Pt and 2 X in the primitive cell: Hall coefficients"], "doubts": ["Some of these results are doubtful; see the notes after them."], "with_the_phonons'_scattering": {"method": "The linearised Boltzmann equation was solved at 295 K, at each functional's own 0 K lattice and without spin–orbit coupling, with harmonic phonons and their couplings from density-functional perturbation theory. It leaves out thermal expansion, anharmonicity, defects and all other scattering. The mean free path is ρλ over the resistivity, averaged over three axes.", "by_method": {"r²SCAN": {"Hall_coefficient_1e-10_m3_C": 2.47, "resistivity_uohm_cm": 11.6, "mean_free_path_nm": 12.6, "Hall_mobility_cm2_V_s": 21.0, "cell_lengths_A": [6.48, 6.48, 6.48]}, "PBEsol": {"Hall_coefficient_1e-10_m3_C": 2.53, "resistivity_uohm_cm": 11.6, "mean_free_path_nm": 12.0, "Hall_mobility_cm2_V_s": 22.0, "cell_lengths_A": [6.455, 6.455, 6.455]}, "RPBE": {"Hall_coefficient_1e-10_m3_C": 1.99, "resistivity_uohm_cm": 12.8, "mean_free_path_nm": 10.9, "Hall_mobility_cm2_V_s": 16.0, "cell_lengths_A": [6.604, 6.604, 6.604]}}, "the_resistivity's_lab_check": "This method missed its lab check. At room temperature the main method differed from the measured phonon-limited resistivities of 10 compounds by a factor of 1.6 on average (7 too low). Studies of one compound can differ by 70%. It differed from 16 less certain values, most of which include defects' resistance, by a factor of 1.9 on average (15 too low)."}, "Hall_coefficient_at_295_K_for_assumed_scattering_1e-10_m3_C": {"r²SCAN": {"equal_mean_free_paths": -1.16, "equal_relaxation_times": 0.95}, "PBEsol": {"equal_mean_free_paths": -1.15, "equal_relaxation_times": 1.02}, "LAK": {"equal_mean_free_paths": -1.33, "equal_relaxation_times": 0.875}, "HSE06": {"equal_mean_free_paths": -1.03, "equal_relaxation_times": 0.826}, "r²SCAN with spin–orbit coupling": {"equal_mean_free_paths": -0.095, "equal_relaxation_times": 1.04}}, "its_mean_for_equal_paths": {"sign": "All 5 methods with a value have it negative, though they share that assumption.", "range_across_methods_1e-10_m3_C": 1.24, "as_percent_of_their_mean_size": 130.0, "equal_times_give_the_opposite_sign_in": ["r²SCAN", "PBEsol", "LAK", "HSE06", "r²SCAN with spin–orbit coupling"]}, "by_band_in_r²SCAN_for_equal_paths": {"about": "The bands near the Fermi level, upwards in energy, but for those with next to no part. Two that a screw axis sticks together on a face of the zone count as one.", "bands": [{"percent_of_the_conductivity": 8.3, "part_of_the_mean_Hall_coefficient_1e-10_m3_C": 0.727}, {"percent_of_the_conductivity": 40.2, "part_of_the_mean_Hall_coefficient_1e-10_m3_C": 1.86}, {"percent_of_the_conductivity": 51.6, "part_of_the_mean_Hall_coefficient_1e-10_m3_C": -3.74}]}, "magnetoresistance": {"about": "The rise of the resistivity in a field, in % and to no finer than 0.001, for equal paths. It depends only on the field times the path. A mean is over fields and currents along x, y and z. These values have no lab check.", "transverse_mean": {"r²SCAN": {"100 T nm": 0.99, "1000 T nm": 33.0}, "PBEsol": {"100 T nm": 0.99, "1000 T nm": 32.0}, "LAK": {"100 T nm": 1.0, "1000 T nm": 37.0}, "HSE06": {"100 T nm": 0.97, "1000 T nm": 33.0}, "r²SCAN with spin–orbit coupling": {"100 T nm": 0.97, "1000 T nm": 35.0}}, "longitudinal_mean": {"r²SCAN": {"100 T nm": 0.48, "1000 T nm": 8.2}, "PBEsol": {"100 T nm": 0.47, "1000 T nm": 7.8}, "LAK": {"100 T nm": 0.52, "1000 T nm": 9.0}, "HSE06": {"100 T nm": 0.49, "1000 T nm": 8.3}, "r²SCAN with spin–orbit coupling": {"100 T nm": 0.39, "1000 T nm": 8.2}}}, "Fermi_surface": {"r²SCAN": {"rho_lambda_1e-16_ohm_m2": 14.6, "mean_speed_1e5_m_s": 10.4, "ballistic_conductance_1e15_S_m2": {"(001)": 0.476, "(110)": 0.507, "(111)": 0.538}}, "PBEsol": {"rho_lambda_1e-16_ohm_m2": 13.9, "mean_speed_1e5_m_s": 9.77, "ballistic_conductance_1e15_S_m2": {"(001)": 0.495, "(110)": 0.533, "(111)": 0.568}}, "LAK": {"rho_lambda_1e-16_ohm_m2": 15.9, "mean_speed_1e5_m_s": 10.6, "ballistic_conductance_1e15_S_m2": {"(001)": 0.444, "(110)": 0.466, "(111)": 0.491}}, "HSE06": {"rho_lambda_1e-16_ohm_m2": 14.8, "mean_speed_1e5_m_s": 11.4, "ballistic_conductance_1e15_S_m2": {"(001)": 0.47, "(110)": 0.502, "(111)": 0.533}}, "r²SCAN with spin–orbit coupling": {"rho_lambda_1e-16_ohm_m2": 15.5, "mean_speed_1e5_m_s": 9.34, "ballistic_conductance_1e15_S_m2": {"(001)": 0.449, "(110)": 0.48, "(111)": 0.506}}}, "at_0_K": {"Hall_coefficient_1e-10_m3_C": {"r²SCAN": {"equal_mean_free_paths": -1.16, "equal_relaxation_times": 0.944}}, "largest_change_of_a_component_with_finer_meshes_and_sheets_in_r²SCAN": {"equal_mean_free_paths": {"1e-10_m3_C": 0.002, "percent_of_the_largest_component": 0.1}, "equal_relaxation_times": {"1e-10_m3_C": 0.0, "percent_of_the_largest_component": 0.0}}}, "copper_calculated_likewise": {"Hall_coefficient_at_295_K_1e-10_m3_C": {"with_the_phonons'_scattering": {"r²SCAN": -0.399, "PBEsol": -0.389, "RPBE": -0.477}, "equal_mean_free_paths": {"r²SCAN": -0.357, "PBEsol": -0.358, "LAK": -0.35, "HSE06": -0.375}, "equal_relaxation_times": {"r²SCAN": -0.452, "PBEsol": -0.453, "LAK": -0.444, "HSE06": -0.472}}, "transverse_magnetoresistance_at_100_T_nm_percent": {"r²SCAN": 0.027, "PBEsol": 0.027, "LAK": 0.027, "HSE06": 0.028}}, "structure_in_r²SCAN": {"conventional_cell": {"lengths_A": [6.4802, 6.4802, 6.4802], "angles_deg": [90.0, 90.0, 90.0]}, "primitive_vectors_A": [[0.0, 3.2401, 3.2401], [3.2401, 0.0, 3.2401], [3.2401, 3.2401, 0.0]], "fractional_sites": [["Pt", 0.0, 0.0, 0.0], ["Sn", 0.25, 0.25, 0.25], ["Sn", 0.75, 0.75, 0.75]]}, "notes_on_the_results": {"doubts": ["The mean Hall coefficient's sign depends on the scattering: r²SCAN's for equal paths is the opposite of that for equal times and the phonons' own scattering in r²SCAN, PBEsol and RPBE, and so may be wrong.", "In r²SCAN its bands' parts of the mean Hall coefficient for equal paths nearly cancel, so unequal scattering could change even its sign."]}, "run_times": ["r²SCAN relaxation of the crystal, with a search for lower electronic states, in our DFT code (3 atoms): 35 s on 32 vCPUs (Intel Xeon).", "r²SCAN Fermi sheets at 295 K, with their orbits in a magnetic field, in our DFT code (3 atoms): 109 s on 16 vCPUs (AMD EPYC).", "r²SCAN Fermi sheets at 0 K, with their orbits in a magnetic field, in our DFT code, 2 runs (3 atoms): 14 to 31 s each on 16 vCPUs (AMD EPYC).", "PBEsol Fermi sheets at 295 K, with their orbits in a magnetic field, in our DFT code (3 atoms): 136 s on 16 vCPUs (Intel Xeon).", "LAK Fermi sheets at 295 K, with their orbits in a magnetic field, in our DFT code (3 atoms): 58 s on 16 vCPUs (AMD EPYC 9R45).", "HSE06 Fermi sheets at 295 K, with their orbits in a magnetic field, in our DFT code (3 atoms): 113 s on 16 vCPUs (AMD EPYC).", "r²SCAN with spin–orbit coupling Fermi sheets at 295 K, with their orbits in a magnetic field, in our DFT code (3 atoms): 53 s on 16 vCPUs (AMD EPYC).", "r²SCAN phonons and their Hall coefficient, in our DFT code (3 atoms): 472 s on 32 vCPUs (AMD EPYC).", "PBEsol relaxation of the crystal, with a search for lower electronic states, in our DFT code (3 atoms): 21 s on 32 vCPUs (Intel Xeon).", "PBEsol phonons and their Hall coefficient, in our DFT code (3 atoms): 433 s on 32 vCPUs (Intel Xeon).", "RPBE relaxation of the crystal, with a search for lower electronic states, in our DFT code (3 atoms): 16 s on 32 vCPUs (AMD EPYC).", "RPBE phonons and their Hall coefficient, in our DFT code (3 atoms): 377 s on 32 vCPUs (AMD EPYC)."]}